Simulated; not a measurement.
{"formula": "BaMgRh2", "space_group": "R-3m", "property": "relaxed structure and formation energy", "method": {"name": "r²SCAN", "program": "dft", "known_error": "On alloys and other crystals with few anions or none in our tests, it missed measured formation enthalpies by 0.05 eV per atom and volumes by 1.5% on average. Its competing phases and elements may have used any of our builds. Put on one zero, their energies agreed within 0.13 meV per atom in nine of ten, but about one magnetic run in fifty ended in another state."}, "notes": ["A learned potential took the relaxation's first steps, and DFT finished it. No distortion of lower symmetry was looked for, except any that an order of spins or orbitals brings, so the crystal may be unstable against one.", "The hull is built from a list of measured and predicted phases of these elements, in the same method. Most of those were relaxed by a learned potential and then loosely by DFT, which in a few left the potential's cell as it was.", "In our tests the cohesive energies of 22 transition metals missed by 0.4 eV per atom on average, and a compound carries its elements' errors in proportion.", "The states at the Fermi level are averaged over about 0.1 eV.", "The formation energy is relative to bcc Ba, hcp Mg and fcc Rh.", "Our list of phases has no other structure of this formula, so none was compared."], "values": {"formation_energy_eV_per_atom": -0.266, "energy_above_hull_meV_per_atom": 79, "cohesive_energy_eV_per_atom": 3.92, "band_gap_eV": 0.0, "states_at_fermi_level_per_eV_per_atom": 0.38, "unenhanced_sommerfeld_coefficient_mJ_per_K2_per_mol_of_atoms": 0.91, "density_g_per_cm3": 6.1, "volume_Å3_per_atom": 25.0, "magnetic_order": "none", "dimensions_of_bonding": 3, "is_polar": false, "nearest_neighbours_Å": {"Mg–Rh": 2.65, "Ba–Rh": 2.9}, "neighbours": {"Ba": "8 Rh (2 at 2.90 and 6 at 3.71 Å, the nearest two 180° apart)", "Mg": "6 Rh at 2.65 Å", "Rh": "3 Mg at 2.65 Å, 3 Rh at 2.66 Å and 4 Ba (1 at 2.90 and 3 at 3.71 Å)"}, "shortest_distances_of_other_pairs_Å": {"Ba–Mg": 3.82}, "lowest_mixture_of_other_formulas": [{"formula": "BaRh", "space_group": "R-3m", "share_of_atoms": 0.5, "formation_energy_eV_per_atom": -0.223, "structure_is_from": "Alexandria"}, {"formula": "MgRh", "space_group": "Pm-3m", "share_of_atoms": 0.5, "formation_energy_eV_per_atom": -0.467, "structure_is_from": "the Materials Project"}], "energy_above_that_mixture_meV_per_atom": 79}, "structure": {"cell": {"a": 4.577, "c": 16.533}, "sites": [["Ba", "3a", 0, 0, 0], ["Mg", "3b", 0, 0, 0.5], ["Rh", "6c", 0, 0, 0.1754]], "relaxed_in": "r²SCAN", "before_relaxation": {"source": "a calculated one from the Alexandria database", "space_group": "R-3m", "cell": {"a": 4.607, "c": 16.783}, "sites": [["Ba", "3a", 0, 0, 0], ["Mg", "3b", 0, 0, 0.5], ["Rh", "6c", 0, 0, 0.178]]}}, "notes_on_the_results": {"notes": ["No lower state came from starting with parallel spins."]}, "run_times": {"relaxation_and_ground_state": ["The learned potential PET-MAD, first guess at the structure, which DFT may not use (4 atoms): 13 s on 4 vCPUs (AMD EPYC).", "r²SCAN single point, 4 runs (4 atoms): from 6 s (108 k-points, spin-polarised) to 11 s (320 k-points, spin-polarised, light settings) on 4 vCPUs, summing to 32 s.", "r²SCAN relaxation (4 atoms, 448 k-points, 6 steps): 18 s on 4 vCPUs (Intel Xeon).", "r²SCAN relaxation (4 atoms, 2,560 k-points, 4 steps): 13 s on 16 vCPUs (Intel Xeon).", "r²SCAN single point with band energies (4 atoms, 500 k-points, bands at 208 k-points): 17 s on 4 vCPUs (Intel Xeon).", "Together these used 8.8 vCPU-minutes."]}}